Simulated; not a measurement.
{"formula": "PdZr3S6", "space_group": "R-3", "property": "plasma frequency and Fermi velocity", "method": {"name": "r²SCAN", "program": "The DFT code and BoltzTraP2 26.3.1", "known_error": "In our tests on 28 metals, its plasma frequencies missed the measured ones by 13% in the median and were mostly too high, most of all in the magnets Fe and FeSn, at 1.7 and 2.6 times the measured."}, "notes": ["BoltzTraP2 interpolated the bands from 4512 irreducible k-points. The sums over the Fermi surface are at 300 K, without spin–orbit coupling. The plasma frequency is Drude's, unscreened. All electrons are taken to have one mean free path λ, which isn't calculated. Correlations that make electrons heavier are left out."], "caution": "Some of these results are doubtful; see the notes after them.", "structure": {"cell": {"a": 6.342, "c": 18.006}, "sites": [["Pd", "3a", 0, 0, 0], ["Zr", "3b", 0, 0, 0.5], ["Zr", "6c", 0, 0, 0.1724], ["S", "18f", 0.0022, 0.3387, 0.7515]], "relaxed_in": "r²SCAN", "starting_structure": "a calculated one from the Alexandria database"}, "values": {"plasma_frequency_eV": 0.97, "rms_fermi_velocity_1e5_m_per_s": 2.6, "resistivity_times_mean_free_path_1e-16_ohm_m2": 145, "lowest_plasma_frequency_eV": 0.85, "highest_plasma_frequency_eV": 1.17, "resistivity_times_mean_free_path_along_best_axis_1e-16_ohm_m2": 103, "resistivity_times_mean_free_path_along_worst_axis_1e-16_ohm_m2": 182}, "ground_state": {"method": "r²SCAN", "program": "dft", "energy_above_hull_meV_per_atom": 28, "magnetic_order": "none"}, "notes_on_the_results": {"notes": ["The plasma frequency is 0.85 eV in the ab plane and 1.17 along c, with a root mean square of 0.97. On their own k-mesh, these sums have 0.11 states per eV and atom at the Fermi level.", "The resistivity times λ is 182 × 10⁻¹⁶ Ω m² in the ab plane and 103 along c, with a harmonic mean of 145.", "In this method it has few carriers, whose number rests on a slight overlap of the bands, so these figures are only rough.", "The remaining notes are on the crystal's structure and ground state.", "The ground state's bands, in r²SCAN, touch or overlap only slightly, and that functional can close a real gap."]}, "run_times": {"this_property": ["r²SCAN single point with band energies (10 atoms, 100 k-points, bands at 74 k-points): 18 s on 4 vCPUs (AMD EPYC).", "r²SCAN single point with band energies, 10 runs (10 atoms, 100 k-points): from 7 s (bands at 320 k-points) to 33 s (bands at 1,504 k-points) on 16 vCPUs (AMD EPYC), summing to 3.2 min.", "BoltzTraP2, band interpolation and Boltzmann transport, 4 runs (10 atoms, 4 bands): from 3 s (74 irreducible k-points) to 14 s (1,551 irreducible k-points) on 4 vCPUs (AMD EPYC), summing to 24 s.", "BoltzTraP2, band interpolation and Boltzmann transport (10 atoms, 4 bands, 4,512 irreducible k-points): 54 s on 32 vCPUs (AMD EPYC).", "Together these used 82 vCPU-minutes."]}}